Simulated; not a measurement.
{"title": "SiH₄(g) → SiH₃* + H*, at two neighbouring rebonded atoms at a step's foot (bare Ge and bare Ge) on otherwise H-covered Si(001)-2×1 with rebonded SB steps", "sort": "dissociative adsorption", "process": "epitaxy on Si from the vapour, or its doping, pretreatment or contamination", "equation": "SiH₄(g) → SiH₃* + H*", "surface": "H-covered Si(001)-2×1 with rebonded SB steps: a strip of the top layer, three dimers long, that repeats every eight surface spacings. The steps cross its dimer rows, and the lower terrace's first atoms are bonded to their edges. Each dangling bond bears H, except at the reacting site. The site is two neighbouring rebonded atoms at a step's foot (Ge and Ge), which are bare. What it costs to uncover a site isn't counted. In the equation, * marks a group on the surface.", "molecules": ["silane"], "series": [{"series": "dissociative adsorption, as the face changes (reaction: SiH₄(g) → SiH₃* + H*; crystal: Si; cover of the other sites: H; site's atoms: Ge and Ge)", "what_changes": "the face", "here": "(001)-2×1 with rebonded SB steps, at two neighbouring rebonded atoms at a step's foot (bare Ge and bare Ge)"}, {"series": "dissociative adsorption, as the site's atoms change (reaction: SiH₄(g) → SiH₃* + H*; crystal: Si; face: (001)-2×1 with rebonded SB steps; cover of the other sites: H; site: two neighbouring rebonded atoms at a step's foot)", "what_changes": "the site's atoms", "here": "at two neighbouring rebonded atoms at a step's foot (bare Ge and bare Ge)"}, {"series": "dissociative adsorption, as the reaction changes (crystal: Si; face: (001)-2×1 with rebonded SB steps; cover of the other sites: H; at two neighbouring rebonded atoms at a step's foot (bare Ge and bare Ge))", "what_changes": "the reaction", "here": "SiH₄(g) → SiH₃* + H*"}], "method": {"slab": "The slab has 7 atomic layers, and was built at the bulk's r²SCAN+rVV10 lattice constants. Its lowest two layers are held, as is the underside's ending of H. The top's reconstruction and cover were chosen, and weren't tested against others. For this record DFT relaxed all but the 128 held atoms of the slab's 294 (Ge₂Si₂₀₂H₉₀), in a periodic cell of 15.37 by 30.75 Å at 90° (4.73 nm²) that is 25 Å high.", "dft": "Plane-wave PAW DFT in our DFT code, with a cutoff of 510 eV (around which the plane waves fade out), the single k-point (0.25, 0.25), Gaussian smearing of 0.02 eV and a dipole correction. Each gas is one molecule in a box, at the same cutoff. Structures were converged on r²SCAN+rVV10's own forces, to 0.03 eV/Å unless a doubt says otherwise, by our optimiser, in which a learned potential only chooses the next point. Each energy is then a single point with a search for lower electronic states, magnetic ones included. The values in HSE06-D3(BJ), rev-vdW-DF2 and RPBE are such single points on r²SCAN+rVV10's structures, and not those methods' own minima or saddles. RPBE has no dispersion term, so can put a state that dispersion binds, as it does a large adsorbed molecule, far too high.", "search": "Paths were searched with the potential PET-MAD (PET-MAD-S 1.6, learned from r²SCAN without spin), with D3(BJ) added. From 2 choices of reacting atoms it relaxed 100 poses with the bonds half made, tried to climb from 7 of them to saddles, and drove the bonds from 10 other starts, and found 11 paths, repeats included. DFT puts this surface lowest with opposed spins on its two bare atoms, but the potential knows no spin and searched on the closed shell's structure, so a radical's route could have been missed. One of the lowest paths was then tried in DFT. Each saddle has a negative curvature in DFT, and was followed down on both sides. A lower path, or another reaction altogether, may exist. Any barrier between the gas and the path's start wasn't searched for in DFT.", "zero_point_terms": "They are harmonic, from the vibrations of 12 atoms at and around the reacting bonds, with all the others held. Each is for r²SCAN+rVV10's own states, and needn't suit a method whose value is between others."}, "known_errors": ["This sort of step missed our check against measurements. Against 3 measured activation energies of hydrides' and HCl's sticking on Si(001) and Ge(001), with zero-point terms added and the lowest of our mechanisms for each, r²SCAN+rVV10 was off by 0.33 eV on average (98% of their mean size), and too low in each. On the same structures the error was 0.26 eV (77%) in HSE06-D3(BJ), 0.21 eV (62%) in rev-vdW-DF2, 0.19 eV (57%) in RPBE. An apparent activation energy of sticking is only a rough measure of the saddle's energy from the gas.", "In 94 random steps of this kind, a second search with two to four times the tries found a path more than 0.1 eV lower, or one with no barrier, in 6, where barriers averaged 1.0 eV. Six slower ones hadn't ended, and neither search can find a mechanism that wasn't among its routes.", "On our structures, mostly of non-metals, VASP's single points repeated 133 of r²SCAN+rVV10's barriers to 0.008 eV on average (1% of their mean size), and 159 reaction energies to 0.012 eV (1%). A finer k-mesh moved such values by under 0.01 eV on average (under 1%), and by 0.17 eV at most.", "Energies are electronic ones, extrapolated to no smearing, with no zero-point, thermal or entropy terms and no spin–orbit coupling. They hold for this slab and coverage, and the slab's size wasn't varied for this case."], "reacting_bonds": {"site_and_mechanism": "SiH₃ goes to a surface Ge atom and H to the other", "bonds_to_form": ["Si295–Ge23", "H296–Ge24"], "bonds_to_break": ["Si295–H296"]}, "outcome": "One saddle was found on the path.", "values": [{"quantity": "barrier", "definition": "The energy of the saddle less that of the path's start.", "eV": {"r²SCAN+rVV10": 0.11, "HSE06-D3(BJ)": 0.15, "rev-vdW-DF2": 0.16, "RPBE": 0.07}, "agreement": "The slab's 3 methods with dispersion span 0.05 eV, or 45% of r²SCAN+rVV10's value.", "zero_point_term_to_add_eV": {"r²SCAN+rVV10": -0.03}}, {"quantity": "saddle's energy from the gas", "definition": "The energy of the saddle less that of the reactants apart. It's negative where the saddle lies below the gas's level.", "eV": {"r²SCAN+rVV10": -0.16, "HSE06-D3(BJ)": -0.26, "rev-vdW-DF2": -0.29, "RPBE": 0.09}, "agreement": "The slab's 3 methods with dispersion agree on the sign, and span 0.13 eV, or 81% of r²SCAN+rVV10's value. RPBE, without dispersion, has the opposite sign to r²SCAN+rVV10.", "zero_point_term_to_add_eV": {"r²SCAN+rVV10": -0.01}}, {"quantity": "reverse barrier", "definition": "The energy of the saddle less that of the path's end.", "eV": {"r²SCAN+rVV10": 1.81, "HSE06-D3(BJ)": 1.85, "rev-vdW-DF2": 1.54, "RPBE": 1.56}, "agreement": "The slab's 3 methods with dispersion span 0.31 eV, or 17% of r²SCAN+rVV10's value.", "zero_point_term_to_add_eV": {"r²SCAN+rVV10": -0.05}}, {"quantity": "adsorption energy", "definition": "The energy of the path's start less that of the reactants apart. It's negative where the gas binds, before it reacts. Only places near the reacting sites were searched.", "eV": {"r²SCAN+rVV10": -0.27, "HSE06-D3(BJ)": -0.41, "rev-vdW-DF2": -0.45, "RPBE": 0.02}, "agreement": "The slab's 3 methods with dispersion agree on the sign, and span 0.18 eV, or 67% of r²SCAN+rVV10's value.", "zero_point_term_to_add_eV": {"r²SCAN+rVV10": 0.02}}, {"quantity": "reaction energy", "definition": "The energy of the path's end less that of the reactants apart. It's negative where the step releases energy. The product is the minimum in which this path ends, and may not be the lowest.", "eV": {"r²SCAN+rVV10": -1.97, "HSE06-D3(BJ)": -2.12, "rev-vdW-DF2": -1.83, "RPBE": -1.47}, "agreement": "The slab's 3 methods with dispersion agree on the sign, and span 0.29 eV, or 15% of r²SCAN+rVV10's value. RPBE, without dispersion, has the same sign as r²SCAN+rVV10.", "zero_point_term_to_add_eV": {"r²SCAN+rVV10": 0.04}}], "rate_constants": {"about": "log₁₀ of rates in s⁻¹ over one saddle at one site, by harmonic transition-state theory. Each takes its method's energies, and r²SCAN+rVV10's quantum vibrations of the atoms that the zero-point terms cover, with those under 50 cm⁻¹ raised to that. The spread is that of the methods with dispersion. It isn't the whole error, since tunnelling, other paths, anharmonic motion and the other atoms' entropy are left out. None is given where a barrier is too low for the theory, or from a molecule that the method binds by under 3kT. They haven't been checked against measurements, and aren't rates of growth or etching.", "tables": [{"of": "From the gas over the saddle. It's for a free site and an ideal gas at 1 Torr, and holds while adsorbed molecules mostly desorb again. None is given where they would mostly fill the site.", "rates": [{"celsius": 400, "log10_per_second": {"r²SCAN+rVV10": 4.1, "HSE06-D3(BJ)": 4.9, "rev-vdW-DF2": null, "RPBE": 2.2}}, {"celsius": 600, "log10_per_second": {"r²SCAN+rVV10": 4.0, "HSE06-D3(BJ)": 4.6, "rev-vdW-DF2": 4.7, "RPBE": 2.5}, "spread_in_decades": 0.7}, {"celsius": 800, "log10_per_second": {"r²SCAN+rVV10": 3.9, "HSE06-D3(BJ)": 4.4, "rev-vdW-DF2": 4.5, "RPBE": 2.8}, "spread_in_decades": 0.6}, {"celsius": 1000, "log10_per_second": {"r²SCAN+rVV10": 3.9, "HSE06-D3(BJ)": 4.3, "rev-vdW-DF2": 4.4, "RPBE": 2.9}, "spread_in_decades": 0.5}]}, {"of": "From the path's start over the saddle. The molecule can desorb instead, so this doesn't rank gases by how readily they react.", "rates": [{"celsius": 400, "log10_per_second": {"r²SCAN+rVV10": 11.3, "HSE06-D3(BJ)": 11.0, "rev-vdW-DF2": 10.9, "RPBE": null}, "spread_in_decades": 0.4}, {"celsius": 600, "log10_per_second": {"r²SCAN+rVV10": 11.4, "HSE06-D3(BJ)": 11.2, "rev-vdW-DF2": 11.1, "RPBE": null}, "spread_in_decades": 0.3}, {"celsius": 800, "log10_per_second": {"r²SCAN+rVV10": null, "HSE06-D3(BJ)": 11.3, "rev-vdW-DF2": 11.3, "RPBE": null}}, {"celsius": 1000, "log10_per_second": {"r²SCAN+rVV10": null, "HSE06-D3(BJ)": 11.4, "rev-vdW-DF2": 11.4, "RPBE": null}}]}, {"of": "Backwards from the path's end over the saddle.", "rates": [{"celsius": 400, "log10_per_second": {"r²SCAN+rVV10": -0.4, "HSE06-D3(BJ)": -0.7, "rev-vdW-DF2": 1.6, "RPBE": 1.5}, "spread_in_decades": 2.3}, {"celsius": 600, "log10_per_second": {"r²SCAN+rVV10": 2.6, "HSE06-D3(BJ)": 2.4, "rev-vdW-DF2": 4.2, "RPBE": 4.1}, "spread_in_decades": 1.8}, {"celsius": 800, "log10_per_second": {"r²SCAN+rVV10": 4.6, "HSE06-D3(BJ)": 4.4, "rev-vdW-DF2": 5.8, "RPBE": 5.8}, "spread_in_decades": 1.4}, {"celsius": 1000, "log10_per_second": {"r²SCAN+rVV10": 5.9, "HSE06-D3(BJ)": 5.7, "rev-vdW-DF2": 7.0, "RPBE": 6.9}, "spread_in_decades": 1.3}]}]}, "notes": ["HSE06-D3(BJ)'s values are less sure, since the program warned of the path's start and the saddle (dispersion reference change)."], "states": {"about": "All of these are r²SCAN+rVV10's, unless a key names another method. An atom's number is its place in the cell, and a bonded neighbour is any atom within about 1.3 times the sum of the covalent radii, which at a saddle can be a mere contact. Energies count from the surface before the step, with any arriving gas far away. An imaginary wavenumber is from DFT's curvature along a direction that the optimiser's model gave, so its size is a lower limit. Stiff vibrations are the harmonic ones above 1300 cm⁻¹, of the atoms around the reacting bonds alone. Bader's charges are left out where their basins were doubtful, and on a slab with covalent bonds between like atoms, where their signs can mislead. Löwdin's are on another scale, and are too positive by the electrons that their orbitals miss, as their mean shows. Atoms' moments are Hirshfeld's. A slab's gap and edges are those of the whole thin slab at its k-points, surface states and underside included, so they aren't the material's own. Those points omit Γ, so they can overstate even the slab's gap, and serve only to compare states. Where a molecule has no bound empty level, its LUMO is a state of its box. The dipole is the whole cell's, and is positive where its positive end is on top.", "in_order": [{"state": "the surface before the step", "is": "a minimum", "bonded_neighbours_Å": {"Ge23": "Si55 2.43, Si54 2.44, Si27 2.58", "Ge24": "Si55 2.43, Si56 2.44, Si28 2.58"}, "loewdin_charges_e": {"Ge23": -0.03, "Ge24": -0.03, "mean of all atoms": 0.04}, "moments_muB": {"cell": 0.0, "Ge23": 0.52, "Ge24": -0.52}, "gap_eV": {"r²SCAN+rVV10": 1.04, "HSE06-D3(BJ)": 1.38}, "band_edges_from_the_vacuum_eV": {"r²SCAN+rVV10": {"highest_filled": -5.06, "lowest_empty": -4.02}, "HSE06-D3(BJ)": {"highest_filled": -5.23, "lowest_empty": -3.85}}, "dipole_e_Å": 0.46}, {"state": "the arriving gas", "is": "a molecule of SiH₄", "lengths_Å": {"Si295–H296": 1.48}, "stiff_vibrations_per_cm": [2237, 2242, 2243, 2244], "bonded_neighbours_Å": {"Si295": "H298 1.48, H297 1.48, H296 1.48, H299 1.48", "H296": "Si295 1.48"}, "loewdin_charges_e": {"Si295": 0.56, "H296": -0.08, "mean of all atoms": 0.05}, "homo_lumo_gap_eV": {"r²SCAN+rVV10": 8.81, "HSE06-D3(BJ)": 9.0}}, {"state": "the path's start", "is": "a minimum", "energy_eV": -0.27, "lengths_Å": {"Si295–Ge23": 4.25, "H296–Ge24": 2.0, "Si295–H296": 1.53}, "stiff_vibrations_per_cm": [1891, 2238, 2258, 2270], "bonded_neighbours_Å": {"Ge23": "Si55 2.48, Si54 2.51, Si27 2.68", "Ge24": "Si55 2.40, Si56 2.42, Si28 2.56", "Si295": "H299 1.48, H298 1.48, H297 1.48, H296 1.53", "H296": "Si295 1.53"}, "loewdin_charges_e": {"Ge23": -0.21, "Ge24": 0.15, "Si295": 0.63, "H296": -0.08, "mean of all atoms": 0.04}, "gap_eV": {"r²SCAN+rVV10": 1.15, "HSE06-D3(BJ)": 1.51}, "dipole_e_Å": 0.66}, {"state": "the saddle", "is": "a saddle", "energy_eV": -0.16, "lengths_Å": {"Si295–Ge23": 3.03, "H296–Ge24": 1.96, "Si295–H296": 1.59}, "angles_deg": {"H296–Si295–Ge23": 68, "Si295–H296–Ge24": 163}, "imaginary_wavenumber_per_cm": 82, "stiff_vibrations_per_cm": [1536, 2158, 2212, 2236], "bonded_neighbours_Å": {"Ge23": "Si55 2.42, Si54 2.50, Si27 2.62", "Ge24": "H296 1.96, Si55 2.40, Si56 2.45, Si28 2.56", "Si295": "H298 1.48, H299 1.48, H297 1.49, H296 1.59", "H296": "Si295 1.59, Ge24 1.96"}, "loewdin_charges_e": {"Ge23": -0.12, "Ge24": 0.1, "Si295": 0.53, "H296": -0.09, "mean of all atoms": 0.04}, "gap_eV": {"r²SCAN+rVV10": 1.19, "HSE06-D3(BJ)": 1.47}, "dipole_e_Å": 0.46}, {"state": "the path's end", "is": "a minimum", "energy_eV": -1.97, "lengths_Å": {"Si295–Ge23": 2.37, "H296–Ge24": 1.54, "Si295–H296": 3.92}, "stiff_vibrations_per_cm": [2055, 2200, 2213, 2215], "bonded_neighbours_Å": {"Ge23": "Si295 2.37, Si55 2.43, Si54 2.44, Si27 2.56", "Ge24": "H296 1.54, Si55 2.42, Si56 2.43, Si28 2.55", "Si295": "H297 1.49, H298 1.49, H299 1.49, Ge23 2.37", "H296": "Ge24 1.54"}, "loewdin_charges_e": {"Ge23": -0.08, "Ge24": 0.04, "Si295": 0.44, "H296": -0.02, "mean of all atoms": 0.04}, "gap_eV": {"r²SCAN+rVV10": 1.43, "HSE06-D3(BJ)": 1.86}, "dipole_e_Å": 0.48}]}, "structures": {"about": "Positions in Å of the reacting groups and the atoms that hold them, with the vacuum along +z. The slab is periodic in its plane, so two bonded atoms may be printed a cell apart. The minima and saddles are r²SCAN+rVV10's.", "the path's start": "Ge23 7.70 10.48 14.17; Ge24 11.45 10.70 13.42; Si27 7.75 13.11 13.64; Si28 11.46 13.26 13.54; Si54 5.83 9.88 12.60; Si55 9.41 9.81 12.51; Si56 13.53 9.83 12.53; Si295 11.14 8.75 15.96; H296 11.26 10.15 15.34; H297 12.51 8.19 15.96; H298 10.63 8.94 17.33; H299 10.22 7.96 15.11", "the saddle": "Ge23 7.79 10.56 13.96; Ge24 11.42 10.67 13.58; Si27 7.76 13.15 13.60; Si28 11.46 13.23 13.55; Si54 5.80 9.86 12.61; Si55 9.50 9.82 12.41; Si56 13.50 9.83 12.58; Si295 9.46 9.55 16.27; H296 10.35 10.29 15.17; H297 10.63 9.28 17.16; H298 8.48 10.27 17.11; H299 8.99 8.22 15.79", "the path's end": "Ge23 7.70 10.62 13.79; Ge24 11.52 10.62 13.77; Si27 7.75 13.16 13.57; Si28 11.47 13.16 13.58; Si54 5.74 9.87 12.55; Si55 9.60 9.83 12.52; Si56 13.48 9.87 12.55; Si295 7.68 9.85 16.04; H296 11.51 10.11 15.22; H297 8.91 10.28 16.74; H298 6.50 10.41 16.74; H299 7.60 8.36 16.07"}, "run_times": ["relaxations with the learned potential PET-MAD and D3(BJ) (294 atoms): 78 s on 8 vCPUs (AMD EPYC).", "r²SCAN+rVV10 relaxation in our DFT code, with the learned potential PET-MAD choosing the steps, 3 runs (294 atoms): 285 to 1,421 s each on 16 vCPUs (AMD EPYC, Intel Xeon).", "a run of our DFT code that needed more memory, 5 runs (294 to 299 atoms): 224 to 692 s each on 16 vCPUs (AMD EPYC, Intel Xeon).", "r²SCAN+rVV10 single point in our DFT code, with a search for lower electronic states, 9 runs (294 to 299 atoms): 206 to 546 s each on 32 vCPUs (AMD EPYC, Intel Xeon).", "search for the step's paths with the learned potential PET-MAD and D3(BJ) (299 atoms): 4,801 s on 16 vCPUs (AMD EPYC).", "r²SCAN+rVV10 relaxation of a molecule in our DFT code, with the learned potential PET-MAD choosing the steps (5 atoms): 19 s on 8 vCPUs (AMD EPYC).", "r²SCAN+rVV10 single point of a molecule in our DFT code, with a search for lower electronic states (5 atoms): 20 s on 8 vCPUs (AMD EPYC).", "r²SCAN+rVV10 search for saddles and their ends in our DFT code, with the learned potential PET-MAD choosing the steps (299 atoms): 9,252 s on 32 vCPUs (Intel Xeon).", "r²SCAN+rVV10 relaxation in our DFT code, with the learned potential PET-MAD choosing the steps, 3 runs (299 atoms): 506 to 1,669 s each on 32 vCPUs (AMD EPYC, Intel Xeon).", "rev-vdW-DF2 single point of a molecule in our DFT code, with a search for lower electronic states (5 atoms): 10 s on 8 vCPUs (AMD EPYC).", "RPBE single point of a molecule in our DFT code, with a search for lower electronic states (5 atoms): 6 s on 8 vCPUs (AMD EPYC).", "HSE06-D3(BJ) single point of a molecule in our DFT code, with a search for lower electronic states (5 atoms): 15 s on 8 vCPUs (AMD EPYC).", "rev-vdW-DF2 single point in our DFT code, with a search for lower electronic states (294 atoms): 312 s on 32 vCPUs (AMD EPYC).", "RPBE single point in our DFT code, with a search for lower electronic states (294 atoms): 618 s on 16 vCPUs (AMD EPYC).", "HSE06-D3(BJ) single point in our DFT code, with a search for lower electronic states (294 atoms): 45 s on one H200.", "rev-vdW-DF2 single points on 3 structures in our DFT code, with a search for lower electronic states (299 atoms): 582 s on 32 vCPUs (AMD EPYC).", "RPBE single points on 3 structures in our DFT code, with a search for lower electronic states (299 atoms): 524 s on 16 vCPUs (AMD EPYC).", "HSE06-D3(BJ) single points on 3 structures in our DFT code, with a search for lower electronic states (299 atoms): 135 s on one H200.", "r²SCAN+rVV10 force constants by finite differences in our DFT code, 4 runs (294 to 299 atoms): 3,321 to 15,095 s each on 16 vCPUs (AMD EPYC, Intel Xeon).", "r²SCAN+rVV10 force constants by finite differences in our DFT code (5 atoms): 48 s on 8 vCPUs (AMD EPYC)."]}